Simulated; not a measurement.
{"formula": "BiAs3Se6", "space_group": "P2_1/m", "property": "lattice thermal conductivity", "of": {"temperature_K": 600}, "method": {"name": "the phonons' Boltzmann equation with three-phonon, four-phonon and isotope scattering, and wave-like tunnelling between branches, on forces from r²SCAN+rVV10", "program": "The DFT code, phono3py 4.13 and FourPhonon 1.3, with our own scripts for the force constants", "known_error": "In our tests near 300 K, some in PBEsol, crystals that were too anharmonic for this method or had imaginary modes came out at 0.3 to 4 times the measured value."}, "notes": ["Bi and As are ordered here on sites with like surroundings, over which a real sample may mix them at random. The conductivity is the ordered model's. Scattering by disorder is left out, so the disordered alloy's may be several times lower, above all where it mixes unlike masses.", "An element's sites are numbered in the order in which the structure lists them.", "Wavevectors q are in the reciprocal axes of the conventional cell.", "The vibrations are calculated without spin–orbit coupling, which can shift them with such heavy atoms.", "The remaining notes are on the crystal's structure and ground state.", "With spin–orbit coupling a gap in r²SCAN+rVV10 is usually too narrow, so it needn't be nearer the real one than the gap without."], "caution": "Some of these results are doubtful; see the notes after them.", "structure": {"cell": {"a": 11.719, "b": 3.839, "c": 12.047, "beta": 108.46}, "sites": [["Bi", "2e", 0.1729, 0.25, 0.5016], ["As", "2e", 0.3637, 0.25, 0.9472], ["As", "2e", 0.5997, 0.25, 0.6326], ["As", "2e", 0.9162, 0.25, 0.1572], ["Se", "2e", 0.1398, 0.25, 0.9868], ["Se", "2e", 0.2478, 0.25, 0.2969], ["Se", "2e", 0.5604, 0.25, 0.8958], ["Se", "2e", 0.6031, 0.25, 0.4345], ["Se", "2e", 0.7398, 0.25, 0.2204], ["Se", "2e", 0.9836, 0.25, 0.6299]], "relaxed_in": "r²SCAN+rVV10", "starting_structure": "a calculated one from the Alexandria database"}, "values": {"conductivity_W_per_m_K": null}, "ground_state": {"method": "r²SCAN+rVV10", "program": "dft", "energy_above_hull_meV_per_atom": 34, "magnetic_order": "none"}, "notes_on_the_results": {"notes": ["The conductivity isn't settled, since at 600 K the calculated widths of its phonons are on average 19.6% of their frequencies, counting none as over 100%, and we trust this perturbation theory only up to 8%. The fitted force constants give no imaginary phonon.", "Much of the heat would pass by tunnelling between modes, which this method overestimates in a crystal of weakly bound layers, chains or molecules. The solution itself came to 0.52 W/(m K), as a mean over directions. That and the figures below may be far off, and count as no values. In our tests, crystals that were too anharmonic mostly came out at 0.4 to 0.9 times their measured conductivities, but CuI at 4 times. The force constants were fitted to the forces in 70 randomly displaced supercells, with Born charges found by perturbation theory with r²SCAN.", "By direction, the solution came to 0.49 W/(m K) along a, 0.81 along b and 0.23 along c, and its principal values are 0.23, 0.52 and 0.81. The lowest lies along c. The lowest isn't settled, since much of it is tunnelling between modes, which this method overestimates across weakly bound layers or chains. The middle principal value, 0.52, may be too high, since 62% of it is tunnelling between modes, which this method overestimates across weakly bound chains or molecules.", "The heat capacity is 1.60 MJ/(m³ K). In displacements as large as classical thermal motion's, the cubic forces are 26% of the harmonic ones. The strongest bonds set that figure, which says little of a loosely held atom. Over all the modes, most of which carry little heat, the phonons' widths are on average 19.6% of their frequencies. Four-phonon collisions make 20% of the scattering of those that carry the heat.", "Half of the heat is carried by phonons below 30 cm⁻¹, and nine tenths below 93, in a spectrum that reaches 257. Half is carried by free paths of over 2.7 nm, in modes that hold 1.1% of the heat capacity. Half is carried by phonons that are faster than 1.4 km/s, and half by those that live longer than 1.8 ps. These medians follow whichever modes still carry the heat, so more scattering can raise them.", "By frequency, in steps of 20 cm⁻¹ from zero, the shares of the heat are 36, 27, 16, 7, 5, 2, 1 and 1%, with 5% above 160. By branch, counted from the lowest at each wavevector, the first 6 carry 18, 18, 9, 10, 5 and 6%, and the other 54 together 35%.", "These are the 8 modes with the largest shares of the heat on this mesh of 325 wavevectors, each with its number of equivalent wavevectors, its frequency, speed and lifetime, and their joint share: branch 2 at q = (0, 0, 1/5), ×2, 7 cm⁻¹, 2.5 km/s, 22 ps, 5.6%; branch 4 at q = (0, 1/13, 0), ×2, 25 cm⁻¹, 3.4 km/s, 5.0 ps, 3.1%; branch 1 at q = (0, 0, 1/5), ×2, 6 cm⁻¹, 1.8 km/s, 21 ps, 2.9%; branch 1 at q = (1/5, 0, −1/5), ×2, 9 cm⁻¹, 2.1 km/s, 13 ps, 2.5%; branch 3 at q = (1/5, 0, 0), ×2, 19 cm⁻¹, 2.7 km/s, 7.0 ps, 2.3%; branch 2 at q = (1/5, 0, 0), ×2, 14 cm⁻¹, 2.2 km/s, 9.5 ps, 2.0%; branch 6 at q = (1/5, 1/13, 0), ×4, 34 cm⁻¹, 3.0 km/s, 2.1 ps, 1.6%; branch 3 at q = (1/5, 0, −1/5), ×2, 17 cm⁻¹, 2.2 km/s, 7.0 ps, 1.6%. The modes nearest Γ also stand for the longer waves that the mesh misses, so their shares, and those of the lowest frequencies, depend on the mesh. The four-phonon rates are sampled at random, so the lifetime and share of a mode that is scattered mostly that way can be far off.", "It would be 11% higher without four-phonon scattering, the same with one isotope of each element, and 1% lower by relaxation times, which treat every collision as resisting the flow. Tunnelling between modes gives 62% of it, or 0.32 W/(m K), which is left out of the shares of the heat above. Our own correction for the longest sound waves, which phono3py's mesh samples poorly, gives 6% of the conductivity. In grains of 100 nm, whose walls scatter every phonon, it is 0.50 W/(m K), or 96% as much. That includes 0.32 W/(m K) of tunnelling, which was calculated again with the walls' scattering added to the modes' widths. Of the heat in those grains, tunnelling aside, half is carried below 32 cm⁻¹ and nine tenths below 100, and the lowest three branches carry 40%. Tunnelling isn't calculated again for the mean values without four-phonon scattering and with one isotope of each element, but is held at 0.32 W/(m K).", "By the fitted force constants, the lowest optical mode at Γ is 20 cm⁻¹, with 49% of its kinetic energy on Se (18% on Se1 and 15% on Se3), 28% on Bi and 23% on As (13% on As1); and the lowest mode of the waves that double the cell, at q = (1/2, 0, 0), is 11 cm⁻¹, moving the atoms mostly along c, with 48% of its kinetic energy on Se (16% on Se6 and 12% on Se2), 35% on Bi and 17% on As (11% on As3). Under 40 cm⁻¹ the fit can be off by tens of cm⁻¹, and can hide a weak instability. A mode can be low because its atoms are heavy, so these shares needn't show which atom is held most loosely.", "At 600 K its phonons are strongly damped. Heat then also shifts their frequencies, which is left out, and can change the value by a third or more.", "A separate calculation of its harmonic spectrum, by frozen waves, found no imaginary mode at its own wavevectors.", "The remaining notes are on the crystal's structure and ground state.", "The ground state's band edges weren't searched for again with spin–orbit coupling, so its gap with that may be too wide.", "Spin–orbit coupling narrows the gap in r²SCAN+rVV10 little, if at all. In our tests on such compounds of Pb, Bi or Po, that gap was typically 20 to 30% narrower than HSE06's, which may itself be too wide."]}, "run_times": {"this_property": ["Drawing of randomly displaced supercells: 2 s on 4 vCPUs (AMD EPYC).", "r²SCAN+rVV10 single point, 74 runs: from 18 s (60 atoms, 5 k-points) to 68 s (80 atoms, 2×2×2 k-mesh) on 16 vCPUs, summing to 51 min.", "r²SCAN DFPT permittivity and Born charges with their ground state (20 atoms, 48 k-points, 144-point k-mesh for the density and further k-points of its own for the field's response): 8.1 min on 16 vCPUs (AMD EPYC).", "phono3py and FourPhonon, phonon Boltzmann transport with three-phonon scattering and randomly sampled four-phonon processes, after a fit of force constants to given forces (20 atoms, 325 three-phonon q-points): 7.6 min on 16 vCPUs (AMD EPYC).", "Together these used 18 vCPU-hours."]}}